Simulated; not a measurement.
{"title": "HF breaking the Si–O back bond of (*O)₃SiF, with H₂O as the proton's relay, on α-cristobalite SiO₂(101) with 4.9 F per nm²", "sort": "cleavage of a back bond", "process": "chemical etching, by neutral molecules or atoms in a vacuum, with no ions, light or solvent", "equation": "(*O)₃SiF + HF(g) + H₂O(g) → (*O)₂SiF₂ + *OH + H₂O(g)", "notation": "A star marks an atom that is bound to the rest of the solid, a dot a dangling bond, and (g) one molecule or atom in the gas.", "surface": "α-cristobalite SiO₂(101) with 4.9 F per nm².", "molecules": ["HF, hydrogen fluoride", "H₂O, water"], "series": [{"series": "A molecule breaks one of a surface atom's bonds (the etchant: HF; the surface: α-cristobalite SiO₂(101) with 4.9 F per nm²; the site: 1; the bond: to *O (a back bond); the atom's end groups: F; the atom's bonds to the solid: 3)", "what_changes": "the proton's relay", "here": "H₂O"}, {"series": "A molecule breaks one of a surface atom's bonds (the etchant: HF; the proton's relay: H₂O; the atom's end groups: F; the atom's bonds to the solid: 3; the kind of bond: one to the solid)", "what_changes": "the surface and its site, and where an atom has unlike bonds the one that breaks", "here": "α-cristobalite SiO₂(101) with 4.9 F per nm²; site 1; (*O)₃SiF; bond to *O (a back bond)"}, {"series": "A molecule breaks one of a surface atom's bonds (the etchant: HF; the proton's relay: H₂O; the surface: α-cristobalite SiO₂(101) with 4.9 F per nm²; the site: 1; the atom's end groups at first: F; the kind of bond: one to the solid; the earlier steps' gas: HF)", "what_changes": "the number of earlier steps on that atom", "here": "0, (*O)₃SiF, bond to *O (a back bond)"}, {"series": "A molecule breaks one of a surface atom's bonds (the etchant: HX; the proton's relay: H₂O; the surface: α-cristobalite SiO₂(101) with 4.9 X per nm²; the site: 1; the bond: to *O (a back bond); the atom's end groups: X; the atom's bonds to the solid: 3)", "what_changes": "the halogen X", "here": "F"}], "method": {"slab": "The slab was cut from the bulk crystal, with two sheets of tetrahedra. Its lowest layers are held at the bulk's places, and their cut bonds are capped with H. Its top was annealed with the learned potential PET-MAD-S 1.6, and r²SCAN+rVV10 then chose among several forms. For this record DFT relaxed all but the 40 held atoms of the slab's 104 (Si₃₂H₈O₅₆F₈), in a periodic cell of 12.86 by 12.86 Å at 99° (1.63 nm²) that is 22.5 Å high. The cell's sides and the held atoms' places were set beforehand, with our DFT code, another plane-wave PAW code.", "dft": "Plane-wave PAW DFT in VASP 6.6.1, with a cutoff of 500 eV, the Γ point alone, Gaussian smearing of 0.01 eV and a dipole correction. Each gas is one molecule in a box, at the same cutoff. The PAW datasets are VASP's F_GW_new, H_GW, O_GW_new and Si, whose projectors are applied in real space on slabs. Structures were converged on r²SCAN+rVV10's own forces, to 0.03 eV/Å unless a doubt says otherwise, by our optimiser, in which a learned potential only chooses the next point. Each energy is then a single point from a fresh start, with its total moment held at a whole number. Where a closed shell on a slab had orbitals that polarise easily, or a narrow gap, a start with opposed moments was tried too, and a triplet if that won, if the gap was narrow or, in r²SCAN+rVV10, if one atom had filled and empty levels close together. A molecule with a small gap was tried at other total moments. Other methods began from r²SCAN+rVV10's moments, and on a slab kept an open shell's total. The lowest state is given, and that search can miss a lower one. The values in HSE06-D3(BJ), rev-vdW-DF2 and RPBE are such single points on r²SCAN+rVV10's structures, and not those methods' own minima or saddles. RPBE has no dispersion term, so can put a state that dispersion binds, as it does a large adsorbed molecule, far too high. Short launches in RPBE start each run, seed its spins, and print the charges of r²SCAN+rVV10's orbitals, which they then hold still. Their energies and forces, of which VASP can warn, aren't used. HSE06's exact exchange is on VASP's coarser grid (PRECFOCK = Fast), which by an estimate puts about 1% of such cases off by 0.02 to 0.05 eV, or over 10% of a small value.", "search": "Paths were searched with the potential PET-MAD (PET-MAD-S 1.6, learned from r²SCAN without spin), with D3(BJ) added. From 3 choices of reacting atoms it relaxed 178 poses with the bonds half made, tried to climb from 27 of them to saddles, and drove the bonds from 16 other starts, and found 26 paths, repeats included. 5 of the lowest paths were then tried in DFT. Each saddle has a negative curvature in DFT, and was followed down on both sides. A lower path, or another reaction altogether, may exist. Any barrier between the gas and the path's start wasn't searched for in DFT. Beside those counts, a second search from 33 new starts, with another learned potential, offered DFT two further paths. The lowest product was also sought by a second search, from new starts. Adsorbed forms were then sought again, by 236 relaxations on PET-MAD, this time also keeping those in which a proton passes to a base. DFT relaxed none of the new forms. ", "clusters": "A value “on a cluster” is the slab's in HSE06-D3(BJ), plus the named method's less HSE06-D3(BJ)'s on H8F2O4Si2, which is cut from each structure around the reacting atoms, with H on its 5 cut bonds. A gas is its own cluster. Those runs are PySCF's, all-electron and scalar-relativistic (X2C), with density fitting and no counterpoise correction. The functionals are in x2c-TZVPPall with added diffuse functions, and the VV10 and rVV10 terms are evaluated on densities that were converged without them. CCSD(T) is on restricted Hartree–Fock orbitals in x2c-TZVPPall, with a frozen core, and without the empty natural orbitals that MP2 and HSE06 hardly fill. MP2 adds those orbitals and the step to x2c-QZVPPall with diffuse functions, without extrapolating. Whatever the cluster leaves out, such as most of a molecule's binding by dispersion, stays the hybrid's. As a test of the cut, the change from r²SCAN+rVV10 to HSE06-D3(BJ) in the barrier differs by 0.08 eV between cluster and slab, or 11% of that value. In six steps of deposition, ωB97M-V's values on a cluster lay a mean 0.07 eV (6%) from its values on the whole slab in our DFT code, mostly binding more, and 0.19 eV (25%) for one adsorption.", "zero_point_terms": "They are harmonic, from the vibrations of 11 atoms at and around the reacting bonds, with all the others held. DFT's are from central differences of 0.03 Å, which soften the turning of an X–H, so that a free H₂'s or HF's reads up to about 200i cm⁻¹. "}, "known_errors": ["Where 17 saddles from the same search were set against experiments, mostly for small molecules on silicon and metals, r²SCAN+rVV10's energy from the gas was off by 0.38 eV on average (70% of their mean size), and too low in 16. Against seven measured activation energies of eliminations from silanes, halodisilanes and germanes in the gas, r²SCAN+rVV10 with zero-point terms was off by 0.18 eV on average (8%), and missed our mark on the changes between like reactions (0.28 eV off, or about 100% of their mean size). On those molecules ωB97M-V (7%) and CCSD(T) (5%) met our marks. The highest step of one atom's removal didn't predict the measured activation energies of eight whole etches of Si and SiO₂, and missed our mark. Three of those, all by halogens or their atoms, had a stage for which no path to a stable product was found, and the other five were off by 0.8 eV on average (about 80%). These checks, and any counts of repeated searches, are from calculations in our DFT code, another code. The quickest 26 of 28 steps that were searched afresh in both codes had the same sort of outcome, though in one a search found only a part of the path. Their r²SCAN+rVV10 barriers and other energies differed by a mean 0.018 eV (under 2%), and by at most 0.05 eV but for two reaction energies (0.13 and 0.28 eV), whose searches probably found different products. The other 2 weren't compared.", "In a random 44 steps with a whole barrier, a harder search from another seed moved that by a mean 0.04 eV (3%), and lowered no highest saddle by over 0.05 eV, but in two it found only a barrier 0.3 or 0.5 eV (5 or 48%) higher. Of eight with a partial or stray path, it lowered one by 1.05 eV (75% of those barriers' mean). Of 11 with no barrier, it gave a saddle in one. ", "Energies are electronic ones, extrapolated to no smearing, with no zero-point, thermal or entropy terms and no spin–orbit coupling. They hold for this slab and coverage, and the slab's size wasn't varied for this case.", "A lower adsorbed form may still lie nearby. "], "reacting_bonds": {"mechanism_searched": "The reacting Si atom gains F, and the O atom from which it parts gains H. The proton goes by way of H₂O, which takes it and gives up one of its own.", "site_and_mechanism": "by a relay", "bonds_to_form": ["Si81–F105", "O107–H106", "O85–H108"], "bonds_to_break": ["F105–H106", "O107–H108", "Si81–O85"]}, "outcome": "Two saddles were found on the path. The step's largest rise is from the adsorbed complex to the products apart. ", "values": [{"quantity": "barrier", "definition": "The energy of saddle 1 less that of the adsorbed complex. It's the path's largest rise from a minimum to a later saddle. The path itself starts 0.06 eV above the latter, and no barrier between those two was calculated.", "eV": {"r²SCAN+rVV10": 0.75, "CCSD(T) on a cluster": 0.91, "HSE06-D3(BJ)": 0.84, "rev-vdW-DF2": 0.71, "RPBE": 0.99, "ωB97M-V on a cluster": 0.81}, "agreement": "The slab's 3 methods with dispersion span 0.13 eV, or 17% of r²SCAN+rVV10's value.", "zero_point_term_to_add_eV": {"r²SCAN+rVV10": -0.01}}, {"quantity": "saddle's energy from the gas", "definition": "The energy of saddle 1 less that of the reactants apart. It's negative where the saddle lies below the gas's level.", "eV": {"r²SCAN+rVV10": -0.23, "CCSD(T) on a cluster": 0.18, "HSE06-D3(BJ)": 0.01, "rev-vdW-DF2": -0.12, "RPBE": 0.69, "ωB97M-V on a cluster": 0.02}, "agreement": "The slab's 3 methods with dispersion lie on both sides of zero, and span 0.24 eV, or 104% of r²SCAN+rVV10's value. RPBE, without dispersion, has the opposite sign to r²SCAN+rVV10. CCSD(T) on a cluster has the opposite sign to r²SCAN+rVV10.", "zero_point_term_to_add_eV": {"r²SCAN+rVV10": 0.16}}, {"quantity": "reverse barrier", "definition": "The energy of saddle 1 less that of the path's end. It's the largest such rise on the way back from the path's end.", "eV": {"r²SCAN+rVV10": 0.38, "CCSD(T) on a cluster": 0.51, "HSE06-D3(BJ)": 0.4, "rev-vdW-DF2": 0.27, "RPBE": 0.34, "ωB97M-V on a cluster": 0.45}, "agreement": "The slab's 3 methods with dispersion span 0.13 eV, or 34% of r²SCAN+rVV10's value.", "zero_point_term_to_add_eV": {"r²SCAN+rVV10": -0.02}}, {"quantity": "largest rise", "definition": "Each method's own largest rise from one state to a later one, between the reactants and the products, among the states that it calculated. In r²SCAN+rVV10 it's from the adsorbed complex to the products apart. In r²SCAN+rVV10 its surface after the step lies 0.43 eV above the lowest product found, so a better way to the gas may need up to that much less.", "eV": {"r²SCAN+rVV10": 1.0, "CCSD(T) on a cluster": 0.94, "HSE06-D3(BJ)": 1.02, "rev-vdW-DF2": 1.04, "RPBE": 0.99, "ωB97M-V on a cluster": 0.93}, "agreement": "The slab's 3 methods with dispersion span 0.04 eV, or 4% of r²SCAN+rVV10's value.", "zero_point_term_to_add_eV": {"r²SCAN+rVV10": -0.07}}, {"quantity": "adsorption energy", "definition": "The energy of the adsorbed complex less that of the reactants apart. It's negative where the gas binds, before it reacts. Only places near the reacting sites were searched.", "eV": {"r²SCAN+rVV10": -0.98, "CCSD(T) on a cluster": -0.74, "HSE06-D3(BJ)": -0.82, "rev-vdW-DF2": -0.84, "RPBE": -0.31, "ωB97M-V on a cluster": -0.79}, "agreement": "The slab's 3 methods with dispersion agree on the sign, and span 0.16 eV, or 16% of r²SCAN+rVV10's value. RPBE, without dispersion, has the same sign as r²SCAN+rVV10.", "zero_point_term_to_add_eV": {"r²SCAN+rVV10": 0.17}}, {"quantity": "reaction energy", "definition": "The energy of the products apart less that of the reactants apart. It's negative where the step releases energy. The surface after was relaxed from this path's end, and may not be in its lowest form.", "eV": {"r²SCAN+rVV10": 0.03, "CCSD(T) on a cluster": 0.2, "HSE06-D3(BJ)": 0.2, "rev-vdW-DF2": 0.2, "RPBE": 0.67, "ωB97M-V on a cluster": 0.15}, "agreement": "The slab's 3 methods with dispersion agree on the sign, and span 0.17 eV.", "zero_point_term_to_add_eV": {"r²SCAN+rVV10": 0.1}}, {"quantity": "reaction energy to the lowest product found", "definition": "The same equation's energy, to the lowest product of a separate search over sites and conformers, which a learned potential proposed and DFT relaxed. No path to that product is given. This case's series take this value. Its route or site: by a relay. In it O57 is bonded to H108 and Si53; Si81 is bonded to F101, F105, O78 and O85; F105 is bonded to Si81; H108 is bonded to O57.", "eV": {"r²SCAN+rVV10": -0.4, "HSE06-D3(BJ)": -0.25, "rev-vdW-DF2": -0.3, "RPBE": -0.03}, "agreement": "The slab's 3 methods with dispersion agree on the sign, and span 0.15 eV, or 38% of r²SCAN+rVV10's value."}, {"quantity": "reaction energy before anything leaves", "definition": "The energy of the path's end less that of the reactants apart.", "eV": {"r²SCAN+rVV10": -0.61, "CCSD(T) on a cluster": -0.34, "HSE06-D3(BJ)": -0.38, "rev-vdW-DF2": -0.4, "RPBE": 0.35, "ωB97M-V on a cluster": -0.43}, "agreement": "The slab's 3 methods with dispersion agree on the sign, and span 0.23 eV, or 38% of r²SCAN+rVV10's value. RPBE, without dispersion, has the opposite sign to r²SCAN+rVV10.", "zero_point_term_to_add_eV": {"r²SCAN+rVV10": 0.18}}, {"quantity": "desorption energy of what leaves", "definition": "The energy of the products apart less that of the path's end. It includes the surface's relaxation afterwards, and no barrier to it was searched for. In r²SCAN+rVV10 its surface after the step lies 0.43 eV above the lowest product found, so a better way to the gas may need up to that much less.", "eV": {"r²SCAN+rVV10": 0.63, "CCSD(T) on a cluster": 0.54, "HSE06-D3(BJ)": 0.58, "rev-vdW-DF2": 0.6, "RPBE": 0.32, "ωB97M-V on a cluster": 0.57}, "agreement": "The slab's 3 methods with dispersion agree on the sign, and span 0.05 eV, or 8% of r²SCAN+rVV10's value. RPBE, without dispersion, has the same sign as r²SCAN+rVV10.", "zero_point_term_to_add_eV": {"r²SCAN+rVV10": -0.08}}], "rate_constants": {"about": "log₁₀ of rates in s⁻¹ over one saddle at one site, by harmonic transition-state theory. Each takes its method's energies, and r²SCAN+rVV10's quantum vibrations of the atoms that the zero-point terms cover, with those under 50 cm⁻¹ raised to that. The spread is that of the methods with dispersion. It isn't the whole error, since tunnelling, other paths, anharmonic motion and the other atoms' entropy are left out. None is given where a barrier is too low for the theory, or from a molecule that the method binds by under 3kT. They haven't been checked against measurements, and aren't rates of growth or etching.", "tables": [{"of": "From the adsorbed complex over saddle 1. The molecule can desorb instead, so this doesn't rank gases by how readily they react. The products lie above this saddle, so the whole step can be far slower.", "rates": [{"celsius": 25, "log10_per_second": {"r²SCAN+rVV10": -1.2, "CCSD(T) on a cluster": -3.9, "HSE06-D3(BJ)": -2.6, "rev-vdW-DF2": -0.6, "RPBE": -5.3, "ωB97M-V on a cluster": -2.1}, "spread_in_decades": 3.3}, {"celsius": 250, "log10_per_second": {"r²SCAN+rVV10": 3.9, "CCSD(T) on a cluster": 2.3, "HSE06-D3(BJ)": 3.1, "rev-vdW-DF2": 4.2, "RPBE": null, "ωB97M-V on a cluster": 3.4}, "spread_in_decades": 1.9}, {"celsius": 600, "log10_per_second": {"r²SCAN+rVV10": 6.5, "CCSD(T) on a cluster": 5.6, "HSE06-D3(BJ)": 6.0, "rev-vdW-DF2": 6.7, "RPBE": null, "ωB97M-V on a cluster": 6.2}, "spread_in_decades": 1.1}]}, {"of": "Backwards from the path's end over saddle 1. The molecule can desorb instead, so this doesn't rank gases by how readily they react.", "rates": [{"celsius": 25, "log10_per_second": {"r²SCAN+rVV10": 5.6, "CCSD(T) on a cluster": 3.4, "HSE06-D3(BJ)": 5.3, "rev-vdW-DF2": 7.4, "RPBE": 6.3, "ωB97M-V on a cluster": 4.5}, "spread_in_decades": 4.0}, {"celsius": 250, "log10_per_second": {"r²SCAN+rVV10": 7.9, "CCSD(T) on a cluster": 6.6, "HSE06-D3(BJ)": 7.8, "rev-vdW-DF2": 8.9, "RPBE": 8.3, "ωB97M-V on a cluster": 7.3}, "spread_in_decades": 2.3}, {"celsius": 600, "log10_per_second": {"r²SCAN+rVV10": 9.1, "CCSD(T) on a cluster": 8.3, "HSE06-D3(BJ)": 9.0, "rev-vdW-DF2": 9.7, "RPBE": 9.3, "ωB97M-V on a cluster": 8.7}, "spread_in_decades": 1.4}]}]}, "notes": ["Where two minima follow each other on the path, the saddle between them wasn't located. They can differ in conformation or in bonding."], "states": {"about": "All of these are r²SCAN+rVV10's, unless a key names another method. An atom's number is its place in the cell, and a bonded neighbour is any atom within about 1.3 times the sum of the covalent radii, which at a saddle can be a mere contact. Energies count from the surface before the step, with any arriving gas far away. An imaginary wavenumber is from DFT's curvature along a direction that the optimiser's model gave, so its size is roughly a lower limit. Stiff vibrations are the harmonic ones above 1300 cm⁻¹, of the atoms around the reacting bonds alone. A slab's gap and edges are those of the whole thin slab at its k-points, surface states and underside included, so they aren't the material's own. Where a molecule has no bound empty level, its LUMO is a state of its box. The dipole is the whole cell's, and is positive where its positive end is on top. Bader's charges are from VASP's smooth valence density, in basins that critic2 found, and in tests lay up to 0.23 e from those of our DFT code (about 6% of Si's, and 10% of H's). ", "in_order": [{"state": "the surface before the step", "is": "a minimum", "lengths_Å": {"Si81–O85": 1.61}, "bonded_neighbours_Å": {"Si81": "F101 1.57, O85 1.61, O78 1.61, O57 1.62", "O85": "Si81 1.61, Si61 1.61"}, "bader_charges_e": {"Si81": 3.26, "O85": -1.61}, "gap_eV": {"r²SCAN+rVV10": 7.07, "HSE06-D3(BJ)": 8.23}, "band_edges_from_the_vacuum_eV": {"r²SCAN+rVV10": {"highest_filled": -9.39, "lowest_empty": -2.33}, "HSE06-D3(BJ)": {"highest_filled": -10.3, "lowest_empty": -2.07}}, "dipole_e_Å": -1.08, "angles_deg": {"Si81–O85–Si61": 140}}, {"state": "the first arriving gas", "is": "a molecule of HF", "lengths_Å": {"F105–H106": 0.92}, "stiff_vibrations_per_cm": [4055], "bonded_neighbours_Å": {"F105": "H106 0.92", "H106": "F105 0.92"}, "bader_charges_e": {"F105": -0.77, "H106": 0.77}, "homo_lumo_gap_eV": {"r²SCAN+rVV10": 9.72, "HSE06-D3(BJ)": 10.73}}, {"state": "the second arriving gas", "is": "a molecule of H₂O", "lengths_Å": {"O107–H108": 0.96}, "stiff_vibrations_per_cm": [1629, 3778, 3882], "bonded_neighbours_Å": {"O107": "H108 0.96, H109 0.96", "H108": "O107 0.96"}, "bader_charges_e": {"O107": -1.25, "H108": 0.62}, "homo_lumo_gap_eV": {"r²SCAN+rVV10": 7.19, "HSE06-D3(BJ)": 7.95}}, {"state": "the adsorbed complex", "is": "a minimum off the path, the lowest that was found with the gas whole, which may lie at another site", "energy_eV": -0.98, "lengths_Å": {"O107–H106": 1.55, "F105–H106": 0.97, "O107–H108": 0.97, "H109–F101": 2.0, "H108–F103": 2.16}, "stiff_vibrations_per_cm": [1629, 3117, 3732, 3817], "bonded_neighbours_Å": {"F101": "Si81 1.58", "F103": "Si83 1.58", "F105": "H106 0.97", "H106": "F105 0.97", "O107": "H108 0.97, H109 0.97", "H108": "O107 0.97", "H109": "O107 0.97"}, "bader_charges_e": {"F101": -0.84, "F103": -0.84, "F105": -0.82, "H106": 0.77, "O107": -1.3, "H108": 0.67, "H109": 0.68, "sum over the atoms from the gas": 0.0}, "gap_eV": {"r²SCAN+rVV10": 6.74, "HSE06-D3(BJ)": 8.04}, "dipole_e_Å": -0.97}, {"state": "the path's start", "is": "a minimum", "energy_eV": -0.91, "lengths_Å": {"Si81–F105": 3.31, "O107–H106": 1.59, "O85–H108": 3.48, "F105–H106": 0.96, "O107–H108": 0.97, "Si81–O85": 1.61}}, {"state": "saddle 1", "is": "a saddle", "energy_eV": -0.23, "lengths_Å": {"Si81–F105": 1.71, "O107–H106": 0.99, "O85–H108": 1.34, "F105–H106": 1.65, "O107–H108": 1.12, "Si81–O85": 1.76}, "angles_deg": {"H106–F105–Si81": 127, "O85–Si81–F105": 85, "F105–H106–O107": 131, "H108–O107–H106": 94, "O107–H108–O85": 168, "Si81–O85–H108": 112}, "stiff_vibrations_per_cm": [1449, 1625, 1901, 3322, 3606], "bonded_neighbours_Å": {"Si81": "F101 1.61, F105 1.71, O78 1.64, O57 1.71, O85 1.76", "O85": "Si61 1.64, Si81 1.76", "F105": "Si81 1.71", "H106": "O107 0.99", "O107": "H109 0.98, H106 0.99, H108 1.12", "H108": "O107 1.12"}, "bader_charges_e": {"Si81": 3.28, "O85": -1.56, "F105": -0.84, "H106": 0.74, "O107": -1.33, "H108": 0.67}, "gap_eV": {"r²SCAN+rVV10": 6.43, "HSE06-D3(BJ)": 7.61}, "dipole_e_Å": -0.69}, {"state": "intermediate 1", "is": "a minimum", "energy_eV": -0.61, "lengths_Å": {"Si81–F105": 1.6, "O107–H106": 0.96, "O85–H108": 1.01, "F105–H106": 2.6, "O107–H108": 1.57, "Si81–O85": 2.06}}, {"state": "intermediate 2", "is": "a minimum", "energy_eV": -0.6, "lengths_Å": {"Si81–F105": 1.6, "O107–H106": 0.96, "O85–H108": 1.01, "F105–H106": 2.71, "O107–H108": 1.6, "Si81–O85": 2.11}}, {"state": "saddle 2", "is": "a saddle", "energy_eV": -0.58, "lengths_Å": {"Si81–F105": 1.58, "O107–H106": 0.96, "O85–H108": 0.99, "F105–H106": 2.89, "O107–H108": 1.67, "Si81–O85": 2.38}, "angles_deg": {"H106–F105–Si81": 144, "O85–Si81–F105": 71, "F105–H106–O107": 84, "H108–O107–H106": 123, "O107–H108–O85": 169, "Si81–O85–H108": 103}, "stiff_vibrations_per_cm": [1609, 3264, 3760, 3873], "bonded_neighbours_Å": {"Si81": "F105 1.58, F101 1.60, O57 1.61, O78 1.62", "O85": "H108 0.99, Si61 1.61", "F105": "Si81 1.58", "H106": "O107 0.96", "O107": "H106 0.96, H109 0.96", "H108": "O85 0.99"}, "bader_charges_e": {"Si81": 3.27, "O85": -1.49, "F105": -0.83, "H106": 0.66, "O107": -1.31, "H108": 0.7}, "gap_eV": {"r²SCAN+rVV10": 6.89, "HSE06-D3(BJ)": 8.05}, "dipole_e_Å": -0.59}, {"state": "the path's end", "is": "a minimum", "energy_eV": -0.61, "lengths_Å": {"Si81–F105": 1.58, "O107–H106": 0.96, "O85–H108": 0.99, "F105–H106": 2.77, "O107–H108": 1.68, "Si81–O85": 2.42}, "stiff_vibrations_per_cm": [1612, 3231, 3746, 3854], "bonded_neighbours_Å": {"Si81": "F105 1.58, F101 1.59, O57 1.61, O78 1.62", "O85": "H108 0.99, Si61 1.61", "F105": "Si81 1.58", "H106": "O107 0.96", "O107": "H106 0.96, H109 0.96", "H108": "O85 0.99"}, "bader_charges_e": {"Si81": 3.27, "O85": -1.5, "F105": -0.83, "H106": 0.65, "O107": -1.31, "H108": 0.7}, "gap_eV": {"r²SCAN+rVV10": 6.89, "HSE06-D3(BJ)": 8.05}, "dipole_e_Å": -0.54}, {"state": "the surface after the step", "is": "a minimum", "lengths_Å": {"Si81–F105": 1.58, "O85–H108": 0.96, "Si81–O85": 2.57}, "stiff_vibrations_per_cm": [3834], "bonded_neighbours_Å": {"Si81": "F105 1.58, F101 1.58, O57 1.60, O78 1.61", "O85": "H108 0.96, Si61 1.61", "F105": "Si81 1.58", "H108": "O85 0.96"}, "bader_charges_e": {"Si81": 3.27, "O85": -1.48, "F105": -0.83, "H108": 0.7}, "gap_eV": {"r²SCAN+rVV10": 7.03, "HSE06-D3(BJ)": 8.18}, "band_edges_from_the_vacuum_eV": {"r²SCAN+rVV10": {"highest_filled": -9.17, "lowest_empty": -2.15}, "HSE06-D3(BJ)": {"highest_filled": -10.1, "lowest_empty": -1.91}}, "dipole_e_Å": -0.91}, {"state": "the leaving gas", "is": "a molecule of H₂O", "lengths_Å": {"O107–H106": 0.96}, "stiff_vibrations_per_cm": [1636, 3783, 3886], "bonded_neighbours_Å": {"H106": "O107 0.96", "O107": "H106 0.96, H109 0.96"}, "bader_charges_e": {"H106": 0.61, "O107": -1.24}, "homo_lumo_gap_eV": {"r²SCAN+rVV10": 7.19, "HSE06-D3(BJ)": 7.96}}]}, "structures": {"about": "Positions in Å of the reacting groups and the atoms that hold them, with the vacuum along +z. The minima and saddles are r²SCAN+rVV10's. The slab is periodic in its plane, so two bonded atoms may be printed a cell apart.", "the path's start": "O57 5.33 10.98 11.78; Si61 7.49 13.92 11.78; O78 3.96 13.11 12.36; Si81 5.22 12.22 12.81; O85 6.60 13.06 12.80; F101 4.99 11.68 14.26; F105 5.58 15.09 14.43; H106 6.44 15.08 14.86; O107 7.91 15.24 15.46; H108 8.64 14.75 15.06; H109 8.16 16.17 15.38", "saddle 1": "O57 5.58 11.43 11.64; Si61 7.49 13.93 11.76; O78 3.87 13.06 12.41; Si81 5.15 12.27 13.07; O85 6.60 13.27 12.96; F101 5.02 10.89 13.88; F105 4.88 13.07 14.56; H106 5.83 14.22 15.26; O107 6.73 14.57 15.03; H108 6.78 14.01 14.06; H109 6.71 15.53 14.88", "saddle 2": "O57 5.45 11.03 11.85; Si61 7.55 13.98 11.74; O78 3.92 13.07 12.44; Si81 4.74 11.81 13.06; O85 6.64 13.24 12.84; F101 3.60 10.80 13.53; F105 5.43 11.98 14.47; H106 7.95 12.48 15.79; O107 8.11 13.05 15.03; H108 7.09 13.13 13.72; H109 9.02 13.38 15.10", "the path's end": "O57 5.44 11.00 11.85; Si61 7.57 13.97 11.73; O78 3.92 13.05 12.44; Si81 4.73 11.79 13.06; O85 6.68 13.21 12.84; F101 3.60 10.79 13.56; F105 5.44 11.97 14.46; H106 7.88 12.35 15.70; O107 8.28 12.63 14.87; H108 7.18 13.00 13.67; H109 8.99 13.25 15.09"}, "run_times": ["search for the lowest product with the learned potential PET-MAD and D3(BJ), 2 runs (106 to 109 atoms): 282 to 309 s each on 16 vCPUs (AMD EPYC).", "search for the step's paths with the learned potential PET-MAD and D3(BJ) (109 atoms): 4,483 s on 16 vCPUs (AMD EPYC).", "starts for a second search with the learned potential PET-MAD and D3(BJ) (109 atoms): 384 s on 8 vCPUs (AMD EPYC).", "searches for saddles and their ends with a learned potential, and not DFT (109 atoms): 106 s on one shared H100.", "single points on a second search's paths with the learned potential PET-MAD and D3(BJ) (109 atoms): 93 s on 4 vCPUs (AMD EPYC).", "first guesses at the step's saddles with the learned potential PET-MAD and D3(BJ) (106 atoms): 264 s on 16 vCPUs (AMD EPYC).", "relaxations with a learned potential, and not DFT (106 atoms): 40 s on one shared H100.", "checks of the proposed structures with the learned potential PET-MAD and D3(BJ) (106 atoms): 26 s on 8 vCPUs (AMD EPYC).", "search for adsorbed complexes with the learned potential PET-MAD and D3(BJ), 4 runs (109 atoms): 468 to 904 s each on 16 vCPUs (AMD EPYC).", "single points of a molecule or a capped cluster in HSE06-D3(BJ), ωB97M-V, r²SCAN+rVV10, in a triple-zeta basis, in PySCF, 9 runs (2 to 16 atoms): 10 to 123 s each on 8 vCPUs (AMD EPYC).", "CCSD(T) of a molecule or a capped cluster in a triple-zeta basis, with MP2 in a quadruple-zeta one, in PySCF, 4 runs (2 to 11 atoms): 6 to 99 s each on 8 vCPUs (AMD EPYC).", "CCSD(T) of a molecule or a capped cluster in a triple-zeta basis, with MP2 in a quadruple-zeta one, in PySCF, 5 runs (13 to 16 atoms): 198 to 405 s each on 16 vCPUs (AMD EPYC)."]}